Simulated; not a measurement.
{"series": "A free film of a compound in the phase non-polar orthorhombic (Pbcn) with (010) faces, 2 layers of cations thick, at its crystal's own lattice, bare", "what_changes": "the compound", "about": "These values are gathered from the members' own records, and the series may have further members that aren't given here. A pair of members is compared in the methods that have both. The methods disagree on it if two put it in opposite orders, each by more than any stated margin, and it's otherwise too close to tell if one is within that margin. Signs are counted likewise. A percentage is null where the mean size is within the margin. Agreement between methods doesn't show that they're right.", "quantities": [{"quantity": "the film's energy over the compound's usual crystal, in meV per cation", "methods_and_checks": ["Single points, in VASP unless another code is named, on r²SCAN+rVV10 structures that the learned potential PET-MAD searched, at 0 K with static nuclei. One-shot HSE06 is HSE06's energy and levels on r²SCAN+rVV10's orbitals, without self-consistency. r²SCAN+rVV10's bare surface energies, as means over Wulff shapes, against 17 measured on oxides, nearly all by calorimetry on powders: 28% off on average (our mark is 25%), and 7 are too large in size; the changes between them are 79% off (mark 50%), and 37 of 49 go the right way. This missed our marks. The measurements disagree too: monoclinic ZrO2 has 3.45 J/m² by its heat of solution (Radha et al., 2009), and 1.93 by that of adsorbing water (Drazin and Castro, 2015). r²SCAN+rVV10's shifts of the outer atoms, against 18 from diffraction on TiO2, Al2O3, MgO and ZnO: 64% off on average (our mark is 40%), and 12 are too large in size; 16 of 18 have the right sign. This missed our marks. A search with twice the effort, from another seed, found a lower form, by over 0.02 J/m², in 0 of 40 bare films that keep their phase. The largest gain was 0.00 J/m², or 0% of their mean surface energy. The records give the forms so found, but a film with no such start may have missed as much."], "members": [{"member": "HfO2", "r²SCAN+rVV10": 1453.2, "r²SCAN": 1265.8, "PBEsol": 1217.8, "LDA": 1430.7, "one-shot HSE06": 1146.1, "HSE06": 1143.3}, {"member": "ZrO2", "note": "It has left its phase, as it was cut. ZrO2's free Pbcn crystal isn't quite a minimum in r²SCAN+rVV10. ", "r²SCAN+rVV10": 1305.6, "r²SCAN": 1129.6, "PBEsol": 1091.1, "LDA": 1304.3, "one-shot HSE06": 1030.6, "HSE06": 1032.1}], "agreement": {"margin": 3.0, "all methods": {"on_each_member's_sign": {"agree": 2, "disagree": 0}, "on_each_pair's_order": {"agree": 1, "disagree": 0}}, "r²SCAN against r²SCAN+rVV10": {"on_each_member's_sign": {"agree": 2, "disagree": 0}, "on_each_pair's_order": {"agree": 1, "disagree": 0}, "mean_difference": -182.0, "mean_absolute_difference_as_percent_of_the_mean_size": 13.2, "mean_absolute_difference_in_changes_between_members_as_percent_of_their_mean_size": 7.7}, "PBEsol against r²SCAN+rVV10": {"on_each_member's_sign": {"agree": 2, "disagree": 0}, "on_each_pair's_order": {"agree": 1, "disagree": 0}, "mean_difference": -225.0, "mean_absolute_difference_as_percent_of_the_mean_size": 16.3, "mean_absolute_difference_in_changes_between_members_as_percent_of_their_mean_size": 14.2}, "LDA against r²SCAN+rVV10": {"on_each_member's_sign": {"agree": 2, "disagree": 0}, "on_each_pair's_order": {"agree": 1, "disagree": 0}, "mean_difference": -11.9, "mean_absolute_difference_as_percent_of_the_mean_size": 0.9, "mean_absolute_difference_in_changes_between_members_as_percent_of_their_mean_size": 14.4}, "one-shot HSE06 against r²SCAN+rVV10": {"on_each_member's_sign": {"agree": 2, "disagree": 0}, "on_each_pair's_order": {"agree": 1, "disagree": 0}, "mean_difference": -291.0, "mean_absolute_difference_as_percent_of_the_mean_size": 21.1, "mean_absolute_difference_in_changes_between_members_as_percent_of_their_mean_size": 21.7}, "HSE06 against r²SCAN+rVV10": {"on_each_member's_sign": {"agree": 2, "disagree": 0}, "on_each_pair's_order": {"agree": 1, "disagree": 0}, "mean_difference": -292.0, "mean_absolute_difference_as_percent_of_the_mean_size": 21.1, "mean_absolute_difference_in_changes_between_members_as_percent_of_their_mean_size": 24.7}}}, {"quantity": "the film's gap, in eV", "methods_and_checks": ["Single points, in VASP unless another code is named, on r²SCAN+rVV10 structures that the learned potential PET-MAD searched, at 0 K with static nuclei. One-shot HSE06 is HSE06's energy and levels on r²SCAN+rVV10's orbitals, without self-consistency. The crystals' ionisation energies in HSE06, one-shot or self-consistent, against 9 from photoemission on oxides and GaN: 7% off on average (our mark is 10%), and 3 are too large in size; the changes between them are 71% off (mark 50%), and 24 of 27 go the right way. This missed our marks. A search with twice the effort, from another seed, found a lower form, by over 0.02 J/m², in 0 of 40 bare films that keep their phase. The largest gain was 0.00 J/m², or 0% of their mean surface energy. The records give the forms so found, but a film with no such start may have missed as much. One-shot gaps are wider than self-consistent ones by 10% in TiO2, 32% in CeO2, and within 5% of them in our other compounds that had both."], "members": [{"member": "HfO2", "r²SCAN+rVV10": 4.52, "one-shot HSE06": 5.77, "HSE06": 5.66}, {"member": "ZrO2", "note": "It has left its phase, as it was cut. ZrO2's free Pbcn crystal isn't quite a minimum in r²SCAN+rVV10. ", "r²SCAN+rVV10": 4.25, "one-shot HSE06": 5.46, "HSE06": 5.35}], "agreement": {"margin": 0.05, "all methods": {"on_each_member's_sign": {"agree": 2, "disagree": 0}, "on_each_pair's_order": {"agree": 1, "disagree": 0}}, "one-shot HSE06 against r²SCAN+rVV10": {"on_each_member's_sign": {"agree": 2, "disagree": 0}, "on_each_pair's_order": {"agree": 1, "disagree": 0}, "mean_difference": 1.23, "mean_absolute_difference_as_percent_of_the_mean_size": 28.1, "mean_absolute_difference_in_changes_between_members_as_percent_of_their_mean_size": 14.8}, "HSE06 against r²SCAN+rVV10": {"on_each_member's_sign": {"agree": 2, "disagree": 0}, "on_each_pair's_order": {"agree": 1, "disagree": 0}, "mean_difference": 1.12, "mean_absolute_difference_as_percent_of_the_mean_size": 25.5, "mean_absolute_difference_in_changes_between_members_as_percent_of_their_mean_size": 14.8}}}]}